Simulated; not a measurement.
{"material": "rock-salt MgO with 4 Be for Mg in 16 formula units, in the lowest arrangement found, stress-free", "wanted": "its energy against competing phases", "series": ["rock-salt MgO with n times 1 Be for Mg, in the lowest arrangement found, stress-free: the share changes"], "method": "Plane-wave PAW DFT in VASP 6.6.1 (a patched build, r10), at 0 K and without spin, in a neutral periodic cell, Mg₁₂Be₄O₁₆. It has a cutoff of 600 eV, mostly the GW potentials, a correction for Pulay stress, and 16 k-points, moved a quarter of a step off Γ. The learned potential PET-MAD relaxed all 12 distinct arrangements of the added and missing atoms. It then searched for distortions from 247 shaken starts, and PBEsol relaxed its lowest 4 minima and went on from the lowest. As each Be can leave its site in many ways, the stress-free cell at first had three searches, of which a later one replaced the first only if PBEsol put it 3 meV per formula unit lower. Each functional relaxed the atoms and the lattice itself, and went on downhill wherever a vibration at Γ was unstable, alone or with a strain, whose stiffness was taken from the learned potential. So only distortions with this cell's period were tried. PBEsol then relaxed the cell again from the lowest minimum of at least eight more searches, each four times as long as the first and from another seed. None ended in another form of this phase that was clearly lower. Lower forms may remain. Each other phase has its own search and relaxations, in a cell and on a k-mesh of its own. The wurtzite cell had no test of its vibrations in DFT. HSE06's energies are for the r²SCAN+rVV10 structures, as PBEsol's on a fine k-mesh plus the hybrid's change from it on a coarse one.", "definitions": "A formula unit is that of the undoped host, MgO, with its share of any added or missing atoms. Energies have no zero-point or thermal part, and no surfaces. A cell's framework is the bonds of the cations on Mg's sites, up to 1.3 times each one's mean length. The cell counts as its phase while it keeps most of the ideal framework's bonds, gains few others, and keeps roughly its shape, so it may be tilted, distorted, or rebuilt around a dopant. Coordinations are Hoppe's effective ones. Wurtzite includes its flattened form, in which each atom has five bonds. Other compounds of these elements, which weren't tried, may lie lower.", "known_errors": ["Against measurements, where the first method is judged by marks that were set beforehand.", "Whether (Be,Mg)O films grow as rock salt or as wurtzite, in r²SCAN+rVV10, PBEsol, the LDA and HSE06: it's right in 2, 2, 2 and 2 of 2 (mark 100%). That passes.", "No energy of splitting has a check against measurements.", "In four cases, finer k-meshes moved these energies by up to 1.5 meV per formula unit (6% of that difference), and HSE06's by up to 4 meV (1% of that one).", "A doped cell is one arrangement, and not an average over them. So the arrangement, and the cell's shape, can decide the sign of a change, and of a trend with the share.", "The learned potential slightly favours polar forms. Of the first 135 cells that were searched again from another seed, two ended lower, by 1 and 4 meV per formula unit. "], "a_formula_unit_could_split_into": {"rock-salt MgO": 0.75, "wurtzite BeO": 0.25}, "the wurtzite phase's energy over the rock-salt one's, in meV per formula unit": {"r²SCAN+rVV10": -0.2, "PBEsol": -18.2, "LDA": -5.1, "HSE06": -31.0, "methods_agree_on_the_sign": "too close to tell"}, "its energy over the compounds into which it could split, in meV per formula unit": {"r²SCAN+rVV10": 250.1, "PBEsol": 242.5, "LDA": 258.6, "HSE06": 239.7, "methods_agree_on_the_sign": "yes"}, "changes": {"from": "rock-salt MgO, stress-free", "the wurtzite phase's energy over the rock-salt one's, in meV per formula unit": {"r²SCAN+rVV10": -155.5, "PBEsol": -151.0, "LDA": -167.4, "HSE06": -133.7, "methods_agree_on_the_sign": "yes"}}, "each_phase_in_r²SCAN+rVV10": {"rock-salt": {"space_group": "Pmn2_1", "a_b_c_A": [4.168, 4.167, 4.167], "volume_per_formula_unit_A3": 18.1, "mean_bond_A_and_coordination": {"Be": [1.572, 3.0], "Mg": [2.09, 5.9]}, "framework's_bonds": {"ideal": 96, "lost": 12, "new": 0}, "largest_shift_from_an_ideal_site_A": 0.72, "HSE06_gap_eV": 6.61}, "wurtzite": {"space_group": "Pmc2_1", "a_b_c_A": [3.307, 3.235, 4.299], "volume_per_formula_unit_A3": 19.76, "mean_bond_A_and_coordination": {"Mg": [2.018, 4.6], "Be": [1.655, 3.8]}, "framework's_bonds": {"ideal": 64, "lost": 0, "new": 12}, "largest_shift_from_an_ideal_site_A": 0.39, "HSE06_gap_eV": 5.33}, "rock-salt MgO": {"space_group": "Fm-3m", "a_b_c_A": [4.187, 4.187, 4.187], "volume_per_formula_unit_A3": 18.35, "mean_bond_A_and_coordination": {"Mg": [2.093, 6.0]}, "framework's_bonds": {"ideal": 48, "lost": 0, "new": 0}, "largest_shift_from_an_ideal_site_A": 0.0, "HSE06_gap_eV": 6.66}, "wurtzite BeO": {"space_group": "P6_3mc", "a_b_c_A": [2.691, 2.691, 4.37], "volume_per_formula_unit_A3": 13.7, "mean_bond_A_and_coordination": {"Be": [1.645, 4.0]}, "framework's_bonds": {"ideal": 16, "lost": 0, "new": 0}, "largest_shift_from_an_ideal_site_A": 0.03, "HSE06_gap_eV": 9.6}}, "run_times": ["a search with the learned potential PET-MAD, 5 runs (8 to 32 atoms): 26 to 202 s each on 16 vCPUs (AMD EPYC, Intel Xeon).", "a search with the learned potential PET-MAD, 18 runs (32 atoms): 166 to 290 s each on 32 vCPUs (AMD EPYC, Intel Xeon).", "PBEsol relaxation in VASP, 13 runs (32 atoms): 42 to 83 s each on 32 vCPUs (AMD EPYC, Intel Xeon).", "PBEsol forces on displaced atoms in VASP, 3 runs (32 atoms): 222 to 371 s each on 32 vCPUs (AMD EPYC, Intel Xeon).", "r²SCAN+rVV10 relaxation in VASP, 2 runs (32 atoms): 168 to 482 s each on 32 vCPUs (AMD EPYC).", "PBEsol permittivity and Born charges by perturbation theory in VASP, 2 runs (32 atoms): 325 to 420 s each on 32 vCPUs (Intel Xeon).", "r²SCAN+rVV10 forces on displaced atoms in VASP, 4 runs (32 atoms): 204 to 598 s each on 32 vCPUs (AMD EPYC).", "r²SCAN+rVV10 relaxation under constant forces in VASP (32 atoms): 672 s on 32 vCPUs (AMD EPYC).", "PBEsol relaxation under constant forces in VASP (32 atoms): 103 s on 32 vCPUs (AMD EPYC).", "LDA relaxation in VASP, 2 runs (32 atoms): 39 to 152 s each on 32 vCPUs (AMD EPYC).", "LDA forces on displaced atoms in VASP, 3 runs (32 atoms): 95 to 336 s each on 32 vCPUs (AMD EPYC).", "LDA permittivity and Born charges by perturbation theory in VASP (32 atoms): 344 s on 32 vCPUs (AMD EPYC).", "LDA relaxation under constant forces in VASP (32 atoms): 59 s on 32 vCPUs (AMD EPYC).", "r²SCAN+rVV10 levels on a fine mesh in VASP (32 atoms): 167 s on 32 vCPUs (Intel Xeon).", "PBEsol levels on a fine mesh in VASP, 3 runs (32 atoms): 64 to 109 s each on 32 vCPUs (AMD EPYC).", "LDA levels on a fine mesh in VASP (32 atoms): 57 s on 32 vCPUs (Intel Xeon).", "HSE06 single point in VASP, 4 runs (8 to 32 atoms): 30 to 498 s each on 32 vCPUs (AMD EPYC, Intel Xeon).", "dielectric-dependent hybrid single point in VASP (32 atoms): 452 s on 32 vCPUs (Intel Xeon).", "PBEsol relaxation in VASP, 4 runs (8 to 16 atoms): 9 to 29 s each on 16 vCPUs (AMD EPYC, Intel Xeon).", "PBEsol forces on displaced atoms in VASP (16 atoms): 86 s on 16 vCPUs (AMD EPYC).", "r²SCAN+rVV10 relaxation in VASP, 2 runs (8 to 16 atoms): 57 to 439 s each on 16 vCPUs (AMD EPYC, Intel Xeon).", "PBEsol permittivity and Born charges by perturbation theory in VASP (16 atoms): 111 s on 16 vCPUs (Intel Xeon).", "r²SCAN+rVV10 forces on displaced atoms in VASP (16 atoms): 383 s on 16 vCPUs (AMD EPYC).", "LDA relaxation in VASP, 2 runs (8 to 16 atoms): 5 to 36 s each on 16 vCPUs (Intel Xeon).", "LDA forces on displaced atoms in VASP (16 atoms): 42 s on 16 vCPUs (AMD EPYC).", "PBEsol levels on a fine mesh in VASP, 2 runs (8 to 16 atoms): 25 to 38 s each on 16 vCPUs (AMD EPYC, Intel Xeon)."]}